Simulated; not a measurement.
{"property": "how strain changes a hop's barrier", "host": "4H-SiC", "formula": "SiC", "defect": "Sb on a site of Si paired with a vacancy of Si", "symbol": "Sb_Si–v_Si", "method": "Plane-wave PAW DFT, in a supercell of 160 sites with one k-point away from Γ, Gaussian smearing of 0.01 eV and no symmetry, at 0 K and without vibrations, dispersion or spin–orbit coupling. The starts are the lowest form and the highest saddle of the lowest path for long-range travel that a search with elastic bands had found in r²SCAN, without strain and with an older build. That path keeps the vacancy within 4.4 Å of the guest. r²SCAN relaxed the atoms to 0.005 eV/Å without strain, and to 0.01 at each strain of the series. The saddle, to twice those forces, came from a minimum-mode search that tested its curvature and order once but not its ends, and was mostly followed by relaxations across that mode and our own Newton steps along it. HSE06 and PBEsol each moved the atoms again, without strain. Each method has its own lattice and elastic constants, and its cutoff's middle is 450 eV in r²SCAN, 390 eV in HSE06 and 390 eV in PBEsol. Each relaxed cell was searched for lower electronic states, with an open shell's net spin held. A strained one starts from the unstrained structure and magnetic order, so another form may come lower under strain. Dipoles come from the stress less the perfect supercell's, averaged over the defect's own symmetry. Charged formation energies have Kumagai and Oba's correction, with r²SCAN's static permittivity and its slope in the strain. Their dipoles take the band edge's own slope, in place of the program's estimated offset. A barrier is a plain difference of energies.", "known_error": "This kind missed its check against measurements. The main methods missed five measured migration volumes, all small, by 93% of their mean size on average. Only one was in a host with a gap, germanium, where r²SCAN has the right sign but over twice the size. No saddle's anisotropy was checked. A migration volume can depend on the supercell's size, mostly in oxides and Ge. In r²SCAN a larger supercell changed 13 of 77 migration volumes by over 10% and 0.5 Å³, with a median of 19% among those. Ten of them were among the 32 in oxides, and two among the five in Ge.", "definitions": "Strain and stress are positive in tension. The conventional cell's a lies along x and its b in the plane of x and y, and tensors are listed as xx, yy, zz, yz, xz and xy. The elastic dipole is minus the formation energy's slope in the strain, with the atoms' chemical potentials fixed. The relaxation volume is that energy's slope in the pressure, where 1 Å³ is 6.24 meV/GPa. It's the crystal's change of volume at a fixed number of sites. An atom's listed neighbours are only its nearest, and may leave out bonds that are over about a tenth longer. So these volumes and the series leave out the new site that a vacancy's atom may take elsewhere, which its formation volume and enthalpy would include. A charged defect's values depend on where its electrons go, and have the Fermi level tied to the valence band's top unless they name the conduction band. Where a strain splits either edge, dipoles and slopes take its mean. The barrier is the saddle's energy over the lowest form's, which needn't lie beside it, and leaves out the defect's formation. The migration dipole is the saddle's less the mean over the lowest form's orientations, and a positive migration volume means that pressure raises the barrier. Under biaxial strain the crystal is a film on the named plane with a free face, and under uniaxial stress a bar along the named direction with free sides, both by linear elasticity. Slopes are for the printed orientation under each equivalent plane or direction. The series takes at each sign the one that lowers the energy most, as if the defect could turn, and does so for the form and the saddle separately, so it gives the easiest copy of this hop, which needn't be enough for long-range travel. The barrier's slopes hold only while a strain splits the lowest form's orientations by less than kT.", "notes": ["Another saddle on the path lay within 0.15 eV of this one, and could become the highest under strain.", "Another form lay within 0.15 eV of the lowest, and could fall below it under strain.", "This charge needn't be the stable one at a given Fermi level.", "The series changes the barrier by more than the margin at which the search met another path's top. No such rival was strained, so at the larger strains this needn't be the barrier to travel.", "Without strain, one such path runs only within one plane, or any equivalent one, and the search found none as low that spreads further.", "All the methods share a supercell and k-point that needn't have the host's symmetry. Where an unpaired electron has nearly equal orbitals to choose from, that can pick one or turn the dipole."], "host_crystal": {"space_group": "P6_3mc", "a_b_c_Å": {"r²SCAN": [3.078, 3.078, 10.077], "HSE06": [3.073, 3.073, 10.056], "PBEsol": [3.078, 3.078, 10.075]}, "volume_per_atom_Å3": {"r²SCAN": 10.33, "HSE06": 10.28, "PBEsol": 10.33}, "bulk_modulus_GPa": {"r²SCAN": 227, "HSE06": 233, "PBEsol": 222}, "elastic_constants_in_r²SCAN_GPa": {"C11": 524, "C12": 108, "C13": 51, "C33": 573, "C44": 172, "C66": 208}, "band_gap_eV": {"r²SCAN": 2.61, "HSE06": 3.15, "PBEsol": 2.12}, "gap_under_pressure_meV_per_GPa": {"r²SCAN": 2.2, "HSE06": 2.4, "PBEsol": 1.1}}, "lowest_form": {"charge": 1, "net_spin_μB": 2, "structure_in_r²SCAN": {"point_group_within_0.04_Å": "1", "in_words": "One Sb has 3 C at 2.13 to 2.19 Å, and lies 0.47 Å from a site of Si, which in the perfect crystal has 4 neighbours at a mean 1.89 Å. One C has 3 C at 1.58 to 1.59 Å, and lies 0.43 Å from a site of Si, which in the perfect crystal has 4 neighbours at a mean 1.89 Å. A site of C, which in the perfect crystal has 4 neighbours at a mean 1.89 Å, is empty, with 1 Sb at 1.43 Å, 2 Si at 2.04 to 2.06 Å and 1 C at 2.32 Å from its middle. The largest moments, in μB, are 0.48 on C, 0.19 on Si, 0.19 on Si and 0.15 on Sb.", "nearest_atoms_Å": ["C 1.66 -0.52 0.38", "Sb -1.44 -0.05 0.03", "C 2.73 0.43 -0.30", "C 1.37 -1.92 -0.31", "C 1.40 -0.35 1.94", "Si -0.29 2.48 0.33", "Si -0.30 0.52 -2.46", "C -3.37 0.67 -0.47", "C -1.72 -2.15 -0.46", "C -1.71 -0.29 2.18"]}, "Bader_charges_and_volumes_in_r²SCAN": "Sb +1.12 e and 17.6 Å³; C -0.10 e and 9.1 Å³; the perfect host's C -2.89 e and 16.4 Å³; the perfect host's Si +2.89 e and 4.2 Å³", "elastic_dipole_eV": {"r²SCAN": [0.1, -1.8, -3.2, 2.6, 9.7, -11.1], "HSE06": [-0.7, -2.7, -4.4, 2.5, 9.9, -11.1], "PBEsol": [-0.6, -2.4, -4.4, 2.2, 8.9, -10.1]}, "relaxation_volume_Å3": {"r²SCAN": -1.2, "HSE06": -1.8, "PBEsol": -1.8}, "relaxation_volume_with_the_Fermi_level_at_the_conduction_band_Å3": {"r²SCAN": -0.8, "HSE06": -1.4, "PBEsol": -1.6}}, "saddle": {"charge": 1, "net_spin_μB": 2, "structure_in_r²SCAN": {"point_group_within_0.04_Å": "1", "in_words": "One Sb has 4 C at 2.06 to 2.08 Å, and lies on a site of Si, which in the perfect crystal has 4 neighbours at a mean 1.89 Å. One Si lies between the sites, with 1 C at 1.80 Å and 2 C at 2.11 to 2.15 Å. A site of Si, which in the perfect crystal has 4 neighbours at a mean 1.89 Å, is empty, with 4 C at 1.83 to 2.08 Å from its middle. A site of Si, which in the perfect crystal has 4 neighbours at a mean 1.89 Å, is empty, with 4 C at 1.91 to 2.10 Å from its middle. The largest moments, in μB, are 0.55 on C, 0.54 on C, -0.50 on C and 0.18 on C.", "nearest_atoms_Å": ["Si 0.78 0.52 0.11", "Sb -2.25 -0.75 -0.87", "C 0.74 -0.96 1.13", "C -0.60 0.32 -1.48", "C -0.79 1.86 0.88", "C 2.28 1.86 0.87", "C 2.30 0.24 -1.44", "C -2.33 -0.80 1.19", "C -2.33 -2.70 -1.55", "C 0.73 -2.74 -1.55", "C -3.97 0.19 -1.55", "C 0.74 0.98 3.74"]}, "Bader_charges_and_volumes_in_r²SCAN": "Sb +1.81 e and 13.8 Å³; Si +2.57 e and 5.6 Å³", "elastic_dipole_eV": {"r²SCAN": [8.4, 25.6, 9.2, -11.6, -0.9, 0.8], "HSE06": [7.9, 25.7, 9.0, -11.8, -0.8, 0.9], "PBEsol": [7.2, 23.5, 6.0, -12.2, -0.6, 0.8]}, "relaxation_volume_Å3": {"r²SCAN": 10.1, "HSE06": 9.8, "PBEsol": 8.8}, "relaxation_volume_with_the_Fermi_level_at_the_conduction_band_Å3": {"r²SCAN": 10.5, "HSE06": 10.1, "PBEsol": 9.0}}, "hop": {"largest_moves_between_its_ends": "Si by (-0.1, 1.8, 2.5) Å", "barrier_eV": {"r²SCAN": 5.92, "HSE06": 6.51, "PBEsol": 6.45}, "migration_dipole_eV": {"r²SCAN": [9.3, 26.5, 12.4, -11.6, -0.9, 0.8], "HSE06": [9.6, 27.5, 13.4, -11.8, -0.8, 0.9], "PBEsol": [8.8, 25.1, 10.4, -12.2, -0.6, 0.8]}, "migration_volume_Å3": {"r²SCAN": 11.3, "HSE06": 11.6, "PBEsol": 10.6}, "slopes_of_the_barrier": {"meV_per_%_of_biaxial_strain": {"(0 0 1)": {"r²SCAN": -336, "HSE06": -344, "PBEsol": -316}}, "meV_per_%_of_strain_under_uniaxial_stress": {"[1 0 0]": {"r²SCAN": -31, "HSE06": -28, "PBEsol": -24}, "[1 1 0]": {"r²SCAN": -195, "HSE06": -200, "PBEsol": -181}, "[0 1 0]": {"r²SCAN": -178, "HSE06": -180, "PBEsol": -165}}}, "classical_rates_with_an_assumed_prefactor_of_1e13_per_s": {"at_400_°C": {"log10_of_hops_per_s": {"r²SCAN": -31.3, "HSE06": -35.8, "PBEsol": -35.3}, "factor_at_1_GPa_of_pressure": {"r²SCAN": 0.3, "HSE06": 0.29, "PBEsol": 0.32}, "range_of_the_methods_in_decades": 4.4}, "at_1000_°C": {"log10_of_hops_per_s": {"r²SCAN": -10.4, "HSE06": -12.8, "PBEsol": -12.5}, "factor_at_1_GPa_of_pressure": {"r²SCAN": 0.52, "HSE06": 0.52, "PBEsol": 0.55}, "range_of_the_methods_in_decades": 2.3}}}, "agreement_of_the_methods": "Each of the defect's volumes and slopes has 3 methods. Of the 9 that aren't close to zero, they agree on every sign, and their range is a median 13% of the largest size.", "series_in_r²SCAN": {"hydrostatic_pressure": {"volume_change_%": [-1.5, 0.0, 1.5], "pressure_GPa": [3.51, 0.0, -3.3], "lowest_form": {"mean_distance_from_Sb_to_its_3_nearest_C_Å": [2.152, 2.161, 2.17]}, "saddle": {"mean_distance_from_Sb_to_its_4_nearest_C_Å": [2.055, 2.064, 2.073], "mean_distance_from_an_empty_site_of_Si_to_its_neighbours_less_any_that_has_left_its_site_Å": [1.961, 1.979, 1.998]}, "barrier_eV": [6.164, 5.923, 5.683]}, "biaxial_strain_on_(0 0 1)": {"strain_%": [-2.0, -1.0, 0.0, 1.0, 2.0], "stress_GPa": [-13.58, -6.51, 0.0, 5.98, 11.45], "volume_change_per_unit_strain": 1.82, "lowest_form": {"mean_distance_from_Sb_to_its_3_nearest_C_Å": [2.142, 2.152, 2.161, 2.168, 2.172]}, "saddle": {"mean_distance_from_Sb_to_its_4_nearest_C_Å": [2.042, 2.053, 2.064, 2.075, 2.086], "mean_distance_from_an_empty_site_of_Si_to_its_neighbours_less_any_that_has_left_its_site_Å": [1.938, 1.958, 1.979, 2.002, 2.027]}, "barrier_eV": [6.611, 6.264, 5.923, 5.594, 5.281]}, "uniaxial_stress_along_[1 0 0]_unless_another_is_named": {"strain_%": [-1.0, 0.0, 1.0], "stress_GPa": [-5.12, 0.0, 4.86], "volume_change_per_unit_strain": 0.73, "lowest_form": {"direction": ["[1 1 0]", null, "[0 1 0]"], "mean_distance_from_Sb_to_its_3_nearest_C_Å": [2.157, 2.161, 2.167]}, "saddle": {"direction": ["[1 0 0]", null, "[1 1 0]"], "mean_distance_from_Sb_to_its_4_nearest_C_Å": [2.06, 2.064, 2.069], "mean_distance_from_an_empty_site_of_Si_to_its_neighbours_less_any_that_has_left_its_site_Å": [1.972, 1.979, 1.988]}, "barrier_eV": [6.075, 5.923, 5.835]}}, "run_times": ["r²SCAN relaxation and search for lower states of the perfect supercell, in the DFT code (160 atoms): 68 s on 8 vCPUs (AMD EPYC).", "r²SCAN relaxation and search for lower states, in the DFT code (159 atoms): 921 s on 8 vCPUs (Intel Xeon).", "r²SCAN relaxations and searches for lower states under strain of the perfect supercell, in the DFT code, 5 runs (160 atoms): 83 to 167 s each on 8 vCPUs (AMD EPYC).", "r²SCAN relaxations and searches for lower states under strain, in the DFT code (159 atoms): 1,923 s on 8 vCPUs (Intel Xeon).", "r²SCAN saddle search and search for lower states, in the DFT code (159 atoms): 1,344 s on 8 vCPUs (Intel Xeon).", "r²SCAN saddle searches and searches for lower states under strain, in the DFT code (159 atoms): 4,765 s on 8 vCPUs (Intel Xeon).", "HSE06 relaxation and search for lower states of the perfect supercell, in the DFT code (160 atoms): 23 s on one H100.", "HSE06 relaxation and search for lower states, in the DFT code (159 atoms): 1,447 s on 8 vCPUs (Intel Xeon).", "HSE06 saddle search and search for lower states, in the DFT code (159 atoms): 7,134 s on 8 vCPUs (Intel Xeon).", "PBEsol relaxation and search for lower states of the perfect supercell, in the DFT code (160 atoms): 33 s on 8 vCPUs (AMD EPYC).", "PBEsol relaxation and search for lower states, in the DFT code (159 atoms): 153 s on 8 vCPUs (Intel Xeon).", "PBEsol saddle search and search for lower states, in the DFT code (159 atoms): 926 s on 8 vCPUs (Intel Xeon)."]}